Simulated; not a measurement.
{"formula": "MnMoTeO6", "space_group": "P2_12_12", "property": "magnetocrystalline anisotropy and orbital moments", "method": {"name": "r²SCAN with spin–orbit coupling, in the projected form, by second variation, without the spins' canting", "program": "dft", "known_error": "On insulators with first-row d³ or high-spin d⁵ ions in our tests, it missed the measured anisotropy by up to 0.35 meV per magnetic atom. On eight of those in the DFT code, second variation missed by up to 0.13 meV, which was half of that crystal's measured value, and gave the wrong sign for one with a tiny anisotropy. r²SCAN has no unique form for spins that can tilt. On 60 random magnets with small cells, in the DFT code but with older PAW data and coarser k-meshes, the spin–orbit part in its multicollinear form, which we trust less, differed from the projected form's by a median of 21%, and had the other sign for 6."}, "notes": ["In the calculated order, spins are opposed in all of the Mn–Mn pairs at 3.69 Å and in none at 5.11 Å. The real crystal's pattern can be another.", "Spin–orbit coupling is added to the collinear state by second variation. In r²SCAN the spin moments within atomic spheres are Mn ±4.16 μB. This calculation leaves out the U, so its moments and gap differ from the ground state's. Without spin–orbit coupling, and on a rough k-mesh, the gap is about 2.0 eV.", "The anisotropy is for 0 K, and includes the dipolar energy.", "The remaining notes are on the crystal's structure and ground state.", "In our tests on oxides, the gap in r²SCAN with a U missed measured ones by 0.5 eV on average, and was about as often too wide as too narrow.", "r²SCAN+U+rVV10 can choose the wrong magnetic order, or give one to a crystal that really has none."], "caution": "Some of these results are doubtful; see the notes after them.", "values": {"anisotropy_constant_MJ_per_m3": 0.017, "anisotropy_energy_meV_per_magnetic_atom": 0.013, "easy_axis": "b", "hard_axis": "a", "direction_is_clear_of_the_known_error": false}, "structure": {"cell": {"a": 5.109, "b": 5.279, "c": 8.883}, "sites": [["Mn", "2a", 0, 0, 0.0224], ["Mo", "2b", 0, 0.5, 0.6864], ["Te", "2b", 0, 0.5, 0.2538], ["O", "4c", 0.1612, 0.2941, 0.5699], ["O", "4c", 0.2138, 0.6765, 0.1144], ["O", "4c", 0.25, 0.1867, 0.2092]], "relaxed_in": "r²SCAN+U+rVV10 (U = 1.7 eV on Mn and 2.7 eV on Mo)", "starting_structure": "a calculated one from the Materials Project"}, "ground_state": {"method": "r²SCAN+U+rVV10", "program": "dft", "energy_above_hull_meV_per_atom": 22, "magnetic_order": "antiferromagnetic"}, "notes_on_the_results": {"notes": ["The easiest direction comes out as b. Spins along c cost 0.0129 meV per magnetic atom more, and along a, the hardest, 0.0329. The barrier between the first two is K = 0.0172 MJ/m³, to within about 0.0182 from the k-points and their smearing. K is too near its error, so which direction is easier isn't settled.", "In meV per magnetic atom, the energy along c less that along b is made of +0.059 from spin–orbit coupling in second variation and −0.046 from the dipolar fields between the atoms (without a sample's shape). Half the change in each element's spin–orbit energy is Mn +0.033, Mo +0.004, Te +0.019, O +0.000. That splits what two elements cause together equally between them, and would add up to the first part if second order were exact.", "Orbital moments projected on orthogonalised (Löwdin) atomic orbitals are all under 0.002 μB.", "The dipolar part is summed over the spin density of the run without spin–orbit coupling. It leaves out each atom's field on itself, taking an atom to be all the points that lie nearest to it. With touching spheres as the atoms, it would be −0.047 meV per magnetic atom, in place of −0.046.", "In its projected form, r²SCAN sees the spin density only along the direction that is being tested, so a tilt of the spins away from that direction has no exchange field. Symmetry lets the spins cant when they lie along some of these directions. The projected form leaves out the energy of that canting, which can exceed the whole anisotropy, and reverse its sign. Second variation in the multicollinear form, which includes canting but can also give an ion a false anisotropy, above all one of spin ½, would make the whole energy along c less that along b +0.0233 meV per magnetic atom, in place of +0.0129.", "The finest k-mesh has 432 points, with a smearing of 0.05 eV. The directions are compared by their free energies at that smearing. The PAW data and the cutoff, of 594 eV, are the defaults of the DFT code."]}, "run_times": {"this_property": ["r²SCAN single point (18 atoms, 54 k-points, spin-polarised): 55 s on 4 vCPUs (Intel Xeon).", "NumPy and SciPy, dipolar sum over the spin density: 21 s on 4 vCPUs (Intel Xeon).", "r²SCAN single point with force-theorem magnetic anisotropy, continued from the converged state, 2 runs (18 atoms, 54 k-points, 432-point k-mesh for the non-self-consistent bands, spin-polarised): 10 min each on 4 vCPUs (Intel Xeon).", "Together these used 85 vCPU-minutes."]}}